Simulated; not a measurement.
{"formula": "PbZrO3", "space_group": "Pbam", "property": "point defect", "of": {"defect": "Cl on O's site", "site": ["O", "4f", 0, 0.5, 0.269]}, "method": {"name": "HSE06 supercell at one k-point, with the atoms relaxed from where r²SCAN left them after a search in PBEsol, and corrected for its size, with r²SCAN's changes of energy in a larger supercell of 160 atoms", "program": "VASP 6.6.1, with our DFT code for the band gap and the permittivities, and pydefect 0.10.1 for the correction", "known_error": "Twenty donors' levels were 0.13 eV from measured ones on average, but the eight deeper than 0.1 eV were 0.3 off and the worst 1.2; those tests had no larger supercell and no relaxation in the hybrid."}, "notes": ["Only the nearest neighbours are listed, so longer bonds may be left out. An element's sites are numbered in the order in which the structure lists them.", "In such a compound of Pb, HSE06's gap may be too wide as well as too narrow, and the levels' depths err with it.", "The remaining notes are on the crystal's structure and ground state.", "The gap in r²SCAN is typically 20 to 30% too narrow, by our tests.", "With spin–orbit coupling a gap in r²SCAN is usually too narrow, so it needn't be nearer the real one than the gap without."], "caution": "The crystal's structure or ground state is in some doubt; see the notes after the results.", "values": {"host_band_gap_eV": 3.89, "stable_charges": [1, -1], "transition_levels": [{"charges": "+1/-1", "above_valence_band_eV": 3.73, "below_conduction_band_eV": 0.16}]}, "structure": {"cell": {"a": 5.917, "b": 11.825, "c": 8.221}, "sites": [["Pb", "4g", 0.2027, 0.1302, 0], ["Pb", "4h", 0.1936, 0.1243, 0.5], ["Zr", "8i", 0.2397, 0.3762, 0.2504], ["O", "4e", 0, 0, 0.2964], ["O", "4f", 0, 0.5, 0.269], ["O", "4g", 0.1987, 0.9031, 0], ["O", "4h", 0.2233, 0.8444, 0.5], ["O", "8i", 0.0328, 0.2383, 0.2205]], "relaxed_in": "r²SCAN", "starting_structure": "a measured one from the Crystallography Open Database"}, "ground_state": {"method": "r²SCAN", "program": "our DFT code", "energy_above_hull_meV_per_atom": 34, "magnetic_order": "none"}, "notes_on_the_results": {"notes": ["Charges from +1 to −1 were calculated, in a supercell of 80 atoms whose images lie 10.1 Å apart. There, at one mean-value k-point, away from Γ, VASP relaxed 36 defect structures with PBEsol, and then, with r²SCAN, the best at each charge that the defect held. A relaxation stops, often at its first step in the second functional, once it is predicted to gain under 4 meV more in the first or 8 meV in the second, and that gain is counted. One that runs out of steps may have up to 50 meV left. The size correction (after Kumagai and Oba) uses a static permittivity of 45 to 153 by axis. Each of three sites of O had its own search through the charges. The numbers here are for the site O2, on which the defect costs least in r²SCAN, to within 0.05 eV, at a charge of −1. Of the five sites that O has, only three were calculated.", "VASP then relaxed the perfect cell and four of the defect's structures in HSE06, on the same lattice. The perfect cell's atoms moved by up to 0.04 Å, which gained 0.04 eV, and the defect's structures were given the same moves beforehand. The valence-band top is the perfect cell's highest level, moved by r²SCAN's step from its k-point to the true top. The gap of 3.89 eV is HSE06's by our DFT code on r²SCAN's structure, plus the 0.03 eV by which relaxing widened it at the cell's k-point. These values leave out spin–orbit coupling, which narrows the ground state's gap by 0.29 eV.", "With r²SCAN, VASP also relaxed the states that are stable or nearly so in a larger supercell, of 160 atoms whose images lie 14.4 Å apart, and corrected them likewise. That changed their energies by +0.01 eV at +1, +0.02 eV at 0 and +0.02 eV at −1. HSE06 wasn't run in that cell, and its energies at those charges are given the same changes.", "As the Fermi level rises through the gap, the defect's charge goes from +1 to −1. (+1/−1) lies 3.73 eV above the valence-band top and 0.16 eV below the conduction-band bottom. It takes more than one electron at once (negative U), and there the charge 0 lies 0.16 eV higher by a hydrogen-like estimate.", "Counting from the valence-band top, the study from r²SCAN's energies, in HSE06's gap of 3.86 eV on r²SCAN's structure, has (+1/−1) at 3.63 eV.", "At a charge of +1, it has 2 Zr at 2.50 Å and 2 O at 3.04 Å, where O had 2 Zr at 2.04 Å and 2 O at 2.97 Å. At a charge of −1, it has 2 Zr at 2.53 to 2.57 Å, 5 O at 2.94 to 3.08 Å and 1 Pb at 3.07 Å, where O had 2 Zr at 2.04 Å, 5 O at 2.97 to 3.10 Å and 1 Pb at 3.03 Å, and one O atom has moved 0.8 Å off its site.", "The defect's own relaxation in HSE06 gained 0.03 eV at +1, 0.02 eV at 0 and 0.04 eV at −1.", "The levels on the other sites are only for information, and are from r²SCAN's energies in the first supercell, counted from HSE06's valence-band top. On O1 it costs 0.39 eV more in mid-gap, and has (+1/−1) at 3.57 eV. On O3 it costs 0.43 eV more in mid-gap, and has (+1/0) at 3.59 eV; (0/−1) at 3.66 eV.", "The remaining notes are on the crystal's structure and ground state.", "The ground state's band edges weren't searched for again with spin–orbit coupling, so its gap with that may be too wide."]}, "run_times": {"this_property": ["Our DFT code, r²SCAN single point (40 atoms, 16 k-points): 17 s on 4 vCPUs (AMD EPYC).", "Our DFT code, HSE06 single point with band energies (40 atoms, 18 k-points, bands at 5 k-points): 3.3 min on 32 vCPUs (AMD EPYC).", "Our DFT code, r²SCAN single point with band energies (40 atoms, 32 k-points, bands at 4 k-points): 9 s on 16 vCPUs (AMD EPYC).", "Our DFT code, r²SCAN DFPT Γ-point phonons, permittivity and Born charges with their ground state (40 atoms, 16 k-points, further k-points of its own for the field's response): 2.6 min on 16 vCPUs (AMD EPYC).", "Our DFT code, r²SCAN DFPT Γ-point phonons with their ground state (40 atoms, 72 k-points): 5.9 min on 16 vCPUs (AMD EPYC).", "pydefect, finite-size charge corrections, 54 runs: 2 to 5 s each on 4 vCPUs, summing to 2.7 min.", "Its runs, timed or not, include those on the perfect crystal, and the semilocal search for the defect's structures."]}}